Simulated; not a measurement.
{"what": "Modifying a surface, as before an etch: added Cl, on bare Ge(100), with buckled dimers (p(2×2))", "coverage": "2 Cl atoms in the cell, which is 1.6 per nm², or 1/4 for each (1×1) cell of the unreconstructed face", "series": "The coverage changes, through 2, 4, 6, 8, 10, 12 and 16 in the cell.", "method": "Plane-wave PAW DFT in our DFT code, with a smooth cutoff centred on 570 eV, a Γ-centred 3×3 mesh, a dipole correction, and Gaussian smearing of 0.02 eV, extrapolated to zero. Slabs and gases were relaxed in r²SCAN+rVV10. RPBE, rev-vdW-DF2 and HSE06 are single points on the r²SCAN+rVV10 structures and lattice, and of those only rev-vdW-DF2 has dispersion. The cell keeps the untreated lattice, so a modified layer can be strained. Energies have no zero-point, thermal or spin–orbit terms, and none is a barrier. Each slab's energy had a search for lower electronic states, spin-polarised ones included (a lighter one in HSE06). Each gas is the lowest of a few shapes, in each functional's own lowest spin, which needn't be the measured ground state.", "starting_surface": "Ge₅₆H₁₆, over 128.0 Å². The slab was cut from the bulk crystal, with 7 atomic layers and an H-capped back. The lowest 2 layers and their H are held. The p(2×2) buckling stands in for the real face's closely related c(4×2).", "search": "Basin hopping with short anneals, on the learned potentials PET-MAD-XS and PET-MAD-S (1.6), which have no spin, tried 4,674 structures, with the added atoms on the surface, in its bonds and beneath it. The lowest structures on like materials and with other added elements were also tried here, first on a learned potential. The surface's own atoms could move, but none was added or lost. A structure didn't count if a molecule had come off, if two like added atoms had bonded, if one lay among the held atoms, or if it stood over 6 Å above the starting top. DFT calculated 16 of them and relaxed 12, with PET-MAD-S choosing the optimiser's steps. The lowest in this cell needn't be the real surface's form, nor one that it can reach.", "known_errors": "This kind's check against measurements passed for structures, and missed for energies and levels. In r²SCAN+rVV10, 25 bond lengths of adatoms on metals, Si and Ge were off by a mean 1.3% (0.03 Å), and the commonest site was right in all 30 layers, though for I on Ni(100) the lowest structure was a rebuilt one, and not the measured overlayer. It overbound H, O, Cl and I on metals by a mean 12% of the bond to the free atom (0.41 eV in 14 cases, against a mark of 8%), and by 28% in the four with a halogen. On those 14, rev-vdW-DF2 erred by 12% and RPBE by 5%. They take the lowest calculated coverage, which can be below the measured one. In r²SCAN+rVV10, eight changes of a work function, ionisation energy or electron affinity were off by a mean 38% (0.51 eV, against a mark of 25%), and 11 of 12 measured signs were right. The largest error was 87% (2.6 eV), for O on diamond, where the search found a rebuilt layer that the real surface needn't have. No binding energy was checked on a semiconductor. Against nine measured enthalpies of reactions among main-group gases, the bare electronic energies were off by a mean 2% (0.16 eV) in r²SCAN+rVV10, 8% in RPBE, 5% in rev-vdW-DF2 and 2% in HSE06. Against four of tungsten's fluorides, which also lack spin–orbit coupling, r²SCAN+rVV10 overbound by a mean 7% (0.9 eV). Removal energies haven't been checked against measurements, and aren't etch rates. They can jump by several eV between coverages, with how well the hole heals. Of about 1,600 whose remaining atoms another calculation also reached, a fifth were over 10% lower with the rest in its lowest known form. RPBE's removal energies can be far below the others'. In one test each on Si, TiN and HfO₂, relaxing the slabs in RPBE at its own volume raised them by 1, 5 and 19% (up to 0.65 eV), which closed under a fifth of that difference. A second search, twice as hard and from another seed, ended over 0.05 eV a cell above or below the first in 3 of 78 plain overlayers, and in 33 of 76 rebuilt layers. Those 33 differed by a median 3% of the mean reaction energy (0.04 eV), and four by over 10%. On the same structures and one k-point, VASP differed from our DFT code by a mean 0.7% in both 173 reaction energies (0.01 eV) and 100 removal energies (0.03 eV).", "lowest_structure_in_r²SCAN+rVV10": "The added atoms lie on the surface, and break none of its back bonds.", "reaction_energies_eV (negative is downhill)": [{"reaction": "1/2 Cl₂(g) → Cl(surface)", "mean_from_the_starting_surface": {"r²SCAN+rVV10": -2.27, "RPBE": -1.83, "rev-vdW-DF2": -2.02, "HSE06": -2.1}, "methods_on_its_sign": "they agree"}, {"reaction": "Cl(g) → Cl(surface)", "mean_from_the_starting_surface": {"r²SCAN+rVV10": -3.58, "RPBE": -3.12, "rev-vdW-DF2": -3.43, "HSE06": -3.41}, "methods_on_its_sign": "they agree"}, {"reaction": "HCl(g) → Cl(surface) + 1/2 H₂(g)", "mean_from_the_starting_surface": {"r²SCAN+rVV10": -1.31, "RPBE": -0.92, "rev-vdW-DF2": -1.16, "HSE06": -1.12}, "methods_on_its_sign": "they agree"}], "taking_off_an_atom": {"about": "The energy to take one atom of the surface into the gas, alone or with ligands from within 5 Å. PET-MAD-S ranked up to 12 unlike atoms that have enough within that reach, mostly with only their own and the nearest others, and DFT relaxed what the easiest of those left behind. That had no further search, so each value is an upper bound on its reaction's energy in this cell. A lone atom was taken from a modified site. Bonds and moves are net changes, since a like atom can drop into the hole. Only these products were tried.", "from_this_surface": [{"leaves_as": "GeCl(g)", "its_unpaired_electrons_in_r²SCAN+rVV10": 1, "energy_eV": {"r²SCAN+rVV10": 4.48, "RPBE": 3.22, "rev-vdW-DF2": 3.72, "HSE06": 4.28}, "methods_on_the_sign": "they agree", "bonds_cut": {"Ge–Ge": 3}, "its_ligands": "It had 1 of its 1 ligand already.", "atoms_tried": 7, "largest_move_of_the_rest_Å": 1.3, "doubts": ["Some of these results are doubtful; see the notes after them."], "notes_on_the_results": {"doubts": ["It has little or no gap in r²SCAN+rVV10, and the mesh was chosen for a slab with one."]}}, {"leaves_as": "GeCl₂(g)", "its_unpaired_electrons_in_r²SCAN+rVV10": 0, "energy_eV": {"r²SCAN+rVV10": 3.84, "RPBE": 2.21, "rev-vdW-DF2": 2.89, "HSE06": 3.48}, "methods_on_the_sign": "they agree", "bonds_cut": {"Ge–Ge": 3, "Ge–Cl": 1}, "its_ligands": "It had 1 of its 2 ligands, and took 1 from other atoms.", "atoms_tried": 2, "largest_move_of_the_rest_Å": 0.44}], "from_the_starting_surface": [{"leaves_as": "Ge(g)", "its_unpaired_electrons_in_r²SCAN+rVV10": 2, "energy_eV": {"r²SCAN+rVV10": 5.17, "RPBE": 4.04, "rev-vdW-DF2": 4.58, "HSE06": 4.93}, "methods_on_the_sign": "they agree", "bonds_cut": {"Ge–Ge": 3}, "atoms_tried": 4, "largest_move_of_the_rest_Å": 0.74}]}, "the_modified_layer": {"about": "All in r²SCAN+rVV10, as means over each group. For the surface's own atoms, two numbers are the values before and after the modification. Bonds are judged by distance. A back bond joins two of the starting surface's atoms, other than H and terminal groups, and counts as broken once it's 25% longer or another atom has gone into it. ICOHP (more negative for a stronger covalent bond, and not a bond energy) and the bond order ICOBI come from our DFT code's own, still provisional projection, and compare only between bonds of the same elements. Bader's charges are left out where their basins are in doubt. Löwdin's depend on the projection, and show only trends.", "added_atoms": [{"atoms": "2 Cl, bonded to 1 Ge", "height_over_those_Å": 2.06, "Bader_charge_e": -0.56, "Löwdin_charge_e": -0.25, "Cl–Ge": {"length_Å": 2.18, "ICOHP_eV": -6.15, "ICOBI": 0.87}}], "lowest_and_highest_added_atom_over_the_starting_top_Å": [1.56, 1.56], "mean_distance_to_the_nearest_like_added_atom_Å": {"Cl": 3.97}, "the_surface's_atoms": [{"atoms": "2 Ge, bonded to 1 Cl of the added atoms", "rise_Å": -0.08, "Bader_charge_e": [0.07, 0.47], "change_of_Löwdin_charge_e": 0.24, "back_bonds_an_atom": {"before": 3.0, "kept": 3.0}, "kept_back_bonds": {"to": "Ge", "length_Å": [2.5, 2.482], "ICOHP_eV": [-4.86, -4.91], "ICOBI": [0.904, 0.829]}}], "broken_back_bonds_in_the_cell": 0}, "levels_eV": {"about": "The edges are the highest filled and lowest empty levels on the mesh, from the vacuum over the top face. The whole slab's are often states of its untreated back, so the upper half's take only levels with a third or more of their weight above about the starting slab's middle, and can jump by 1 eV or more as a level crosses that share. They are a thin slab's, which may be surface states, and aren't the bulk's ionisation energy or electron affinity.", "edges": {"r²SCAN+rVV10": {"before": {"whole_slab": [-4.97, -4.65], "upper_half": [-4.97, -4.65]}, "after": {"whole_slab": [-5.51, -5.01], "upper_half": [-5.51, -5.01]}}, "HSE06": {"before": {"whole_slab": [-5.07, -4.41], "upper_half": [-5.07, -4.41]}, "after": {"whole_slab": [-5.65, -4.8], "upper_half": [-5.65, -4.8]}}}, "rise_of_the_vacuum_level_over_the_held_atoms'_potential": {"r²SCAN+rVV10": 0.51, "RPBE": 0.53, "rev-vdW-DF2": 0.53, "HSE06": 0.55}}, "other_structures": {"others_that_r²SCAN+rVV10_relaxed_to_within_0.01_to_0.2_eV_a_cell": 1}, "structure": {"about": "Relaxed in r²SCAN+rVV10, in Cartesian Å, and without its 48 deepest atoms.", "cell": [[11.313, 0.0, 0.0], [0.0, 11.313, 0.0], [0.0, 0.0, 29.0]], "added": ["Cl 2.88 2.78 13.24", "Cl 5.68 11.29 13.23"], "others": ["Ge 8.08 3.22 11.70", "Ge 2.44 8.89 11.70", "Ge 8.93 8.04 11.69", "Ge 3.42 2.23 11.20", "Ge 5.21 0.45 11.16", "Ge 0.70 10.53 10.88", "Ge 6.44 4.96 10.88", "Ge 10.62 6.35 10.86", "Ge 9.75 4.21 10.08", "Ge 7.23 7.12 10.08", "Ge 9.86 9.74 10.08", "Ge 1.45 7.22 10.08", "Ge 7.09 1.58 10.05", "Ge 4.08 9.88 10.05", "Ge 4.31 4.19 9.99", "Ge 1.47 1.35 9.99", "Ge 5.65 8.48 8.73", "Ge 8.49 0.01 8.73", "Ge 11.29 2.84 8.70", "Ge 2.82 5.68 8.70", "Ge 8.48 5.65 8.48", "Ge 0.01 8.49 8.48", "Ge 5.69 2.80 8.45", "Ge 2.85 11.28 8.45"]}, "second_search": {"method": "A random sample of series was searched again, twice as hard and from another seed, with the same DFT. The rest of this record is the first search's.", "lowest_structure_in_r²SCAN+rVV10": "The added atoms lie on the surface, and break none of its back bonds.", "mean_energy_of 1/2 Cl₂(g) → Cl(surface), eV": {"r²SCAN+rVV10": -2.27, "RPBE": -1.83, "rev-vdW-DF2": -2.02}, "rise_of_the_vacuum_level_eV": {"r²SCAN+rVV10": 0.51, "RPBE": 0.53, "rev-vdW-DF2": 0.53}}, "run_times": ["r²SCAN+rVV10 relaxation of the starting surface in our DFT code, with other functionals' single points (72 atoms): 644 s on 16 vCPUs (AMD EPYC).", "r²SCAN+rVV10 relaxations of a gas in our DFT code, with other functionals' single points, 7 runs (1 to 3 atoms): 29 to 471 s each on 8 vCPUs (AMD EPYC).", "r²SCAN+rVV10 relaxations with the treatment undone, in our DFT code (72 atoms): 493 s on 16 vCPUs (Intel Xeon).", "r²SCAN+rVV10 relaxations of the surfaces that products leave behind, in our DFT code, with other functionals' single points, 2 runs (71 atoms): 2,861 to 14,929 s each on 16 vCPUs (AMD EPYC, Intel Xeon).", "HSE06 single points in our DFT code, from r²SCAN+rVV10's states (71 atoms): 132 s on one H200.", "basin hopping on the learned potentials PET-MAD-XS and PET-MAD-S (1.6), 4 runs (74 atoms): 504 to 1,345 s each on 16 vCPUs (AMD EPYC, Intel Xeon).", "r²SCAN+rVV10 relaxations of a coverage's candidates in our DFT code, with other functionals' single points, 2 runs (74 atoms): 5,532 to 5,881 s each on 16 vCPUs (AMD EPYC).", "relaxations with a learned potential, and not DFT, 2 runs (74 atoms): 1 s each on one shared H100.", "HSE06 single points in our DFT code, from r²SCAN+rVV10's states (71 atoms): 6,623 s on 60 vCPUs (Intel Xeon).", "a look for atoms to remove, on the learned potential PET-MAD-S (1.6): 27 s on 16 vCPUs (Intel Xeon)."]}